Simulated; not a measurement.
{"formula": "Sr2CdAsP", "space_group": "Cmc2_1", "property": "band gap under pressure", "method": {"name": "r²SCAN+rVV10, from cells of slightly less and more volume with the shape and atoms relaxed, at 0 K", "program": "dft", "known_error": "In our tests of r²SCAN on nine mostly stiff crystals without moments, the gap's dE/d ln V was on average 1.0 eV from the measured one and its dE/dP 7 meV per GPa, though a soft crystal's error per GPa can be many times that."}, "caution": "The crystal's structure or ground state is in some doubt; see the notes after the results.", "values": {"gap_slope_with_pressure_meV_per_GPa": 64.1, "gap_slope_with_log_volume_eV": -3.03, "least_direct_gap_slope_with_log_volume_eV": -3.03, "hydrostatic_bulk_modulus_GPa": 47.2}, "structure": {"cell": {"a": 4.378, "b": 16.57, "c": 7.619}, "sites": [["Sr", "4a", 0, 0.0375, 0], ["Sr", "4a", 0, 0.2069, 0.3516], ["Cd", "4a", 0, 0.4032, 0.1574], ["As", "4a", 0, 0.4358, 0.7955], ["P", "4a", 0, 0.1741, 0.7447]], "relaxed_in": "r²SCAN+rVV10", "starting_structure": "a calculated one, made by putting other elements into a structure from the Materials Project or the Crystallography Open Database and relaxing it with the learned potential PET-OMat"}, "ground_state": {"method": "r²SCAN+rVV10", "program": "dft", "energy_above_hull_meV_per_atom": 0, "band_gap_eV": 1.08, "magnetic_order": "none"}, "notes_on_the_results": {"notes": ["With 2% less and more volume (steps of 0.02 in ln V), and the shape and atoms relaxed, the pressure changes by +0.98 and −0.91 GPa, which is a bulk modulus of 47.2 GPa. Each 1% of volume changes a by 0.23%, b by 0.33% and c by 0.45%.", "The r²SCAN+rVV10 gap changes by +59 meV when squeezed and by −62 meV when stretched, so dE/d ln V is −3.03 eV and dE/dP is 64.1 meV per GPa.", "The gap stays direct, so the least direct gap has nearly the same slope.", "The remaining notes are on the crystal's structure and ground state.", "At its size, the gap in r²SCAN+rVV10 is typically 20 to 40% too narrow, by our tests, and can be under half the real one."]}, "run_times": {"this_property": ["r²SCAN+rVV10 relaxation in a fixed cell, 6 runs (10 atoms, 160 k-points): from 10 s to 35 s (both of those: 4 steps) on 16 vCPUs, summing to 2.3 min.", "r²SCAN+rVV10 single point with band energies, 3 runs (10 atoms, 40 k-points, bands at 26 k-points): 13 to 16 s each on 4 vCPUs (Intel Xeon), summing to 42 s.", "Together these used 40 vCPU-minutes."]}}